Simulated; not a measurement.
{"formula": "Ti7Ga2", "space_group": "P-3m1", "property": "electron–phonon coupling and superconductivity", "method": {"name": "An attempt at harmonic phonons and their coupling to the electrons by linear response in r²SCAN, without spin–orbit coupling, and then at the isotropic Eliashberg equations, with an assumed μ* of 0.13, the conventional value (arXiv:cond-mat/9604124), which we take at the phonons' root mean square energy", "program": "dft", "known_error": "In our tests on 39 superconductors it gave 0.3 to 5.5 times the measured transition temperature, and typically 1.3 times, on 20 its λ was typically 1.5 times the value inferred from experiment, and a few metals that hardly superconduct, or don't, got transitions of up to 12 K."}, "notes": ["Spin fluctuations are left out, and if they are strong here they would lower the transition, or remove it."], "caution": "Some of these results are doubtful; see the notes after them.", "structure": {"cell": {"a": 4.51, "c": 8.432}, "sites": [["Ti", "1a", 0, 0, 0], ["Ti", "2c", 0, 0, 0.3336], ["Ti", "2d", "1/3", "2/3", 0.182], ["Ti", "2d", "1/3", "2/3", 0.5273], ["Ga", "2d", "1/3", "2/3", 0.8519]], "relaxed_in": "r²SCAN", "starting_structure": "a calculated one from the Alexandria database"}, "values": {"electron_phonon_coupling_lambda": null, "superconducting_temperature_K": null}, "ground_state": {"method": "r²SCAN", "program": "dft", "energy_above_hull_meV_per_atom": 46, "magnetic_order": "ferrimagnetic", "kind_of_order_is_decided_in_this_method": false}, "notes_on_the_results": {"notes": ["No value is given. The ground state has moments, which a run in PBEsol didn't keep, and this calculation is of the crystal without them.", "The run's numbers follow all the same. They may be far off.", "The DFT code relaxed the crystal again in r²SCAN, where its volume is 0.6% smaller. Linear response gave its harmonic phonons and their coupling to the electrons, on a mesh that stands for a supercell 11 Å wide. The electrons' smearing of 0.4 eV, with which the phonons were calculated, can hide a weak charge-density wave. For the sums over the Fermi surface, the phonons and their coupling were interpolated onto a much denser mesh.", "Coupling: λ = 0.96, with 1.08 states per eV per atom at r²SCAN's Fermi level. The phonons that couple have a logarithmic mean of 14.8 meV and a root mean square of 17.9 meV, so λ⟨ω²⟩ = 309 meV². That product goes inversely as the mass of the atoms that move, so it weighs light atoms most, and compares the strength of scattering only between crystals of like masses. The highest phonon is 37.1 meV.", "Phonons under 13.9 meV give half of λ. By wavevector, the 43% of the zone that couples most strongly gives half. The three lowest of the 27 branches give 37%. By the atoms that move, Ti gives 0.74 and Ga gives 0.22.", "Transition: the isotropic Eliashberg equations give 9.3 K with an assumed repulsion of μ* = 0.13 at the phonons' root mean square energy, 11.3 K with 0.10 and 7.5 K with 0.16. McMillan's formula gives 9.6 K, and Allen and Dynes's 10.1 K.", "The anisotropic equations, which let the gap vary over the Fermi surface as it can in a clean crystal, and follow the density of states away from the Fermi level, give 9.8 K. At a quarter of that temperature, the middle 90% of the states at the Fermi level have gaps of 1.27 to 2.01 meV, a spread of 47% of their mean.", "The coupling makes the electrons 1 + λ = 1.96 times as heavy, and with that their heat capacity over the temperature is γ = 44.92 mJ/(mol K²) per formula unit. The bands alone give a plasma energy of E = 2.3 eV and a Fermi speed of v = 0.17 × 10⁶ m/s, in the mean over directions. Without defects, the London penetration depth is then ħc√(1 + λ)/E = 122 nm. Mitrović's fit gives a superconducting gap of Δ = 1.53 meV for the isotropic transition, and so a coherence length of ħv/(πΔ(1 + λ)) = 12.1 nm.", "With an eighth of the points on the mesh for the Fermi surface, λ comes out within 1%, and the transition 0.2 K higher. The full mesh's density of states is within 3% of the converged one. The phonons' own mesh wasn't refined. The phonons were calculated directly at none of the wavevectors that would double the primitive cell, so an instability there could be missed.", "The remaining notes are on the crystal's structure and ground state.", "The magnetic order is undecided, since the lowest states are too close to rank with confidence. DFT often gives a metal weak moments that the real one lacks, so this one's may not be real."]}, "run_times": {"this_property": ["r²SCAN single point, 2 runs (9 atoms): 3 s (75 k-points) and 6 s (726 k-points) on 4 vCPUs (AMD EPYC).", "r²SCAN relaxation (9 atoms, 320 k-points, 5 steps): 10 s on 16 vCPUs (Intel Xeon).", "r²SCAN DFPT electron–phonon coupling with its ground state, Boltzmann resistivity and Eliashberg equations (9 atoms, 243 k-points, 9-point q-mesh, 4,608-point fine k- and q-mesh): 30 min on 60 vCPUs (Intel Xeon).", "Together these used 30 vCPU-hours."]}}